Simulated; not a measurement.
{"formula": "PrMgSn", "space_group": "Pnma", "property": "Bader charges", "method": {"name": "r²SCAN, with Bader's analysis of the density", "program": "our DFT code", "known_error": "In our tests on ten compounds of lanthanides with 4f in the core, our DFT code's charge on the lanthanide was 0.03 to 0.08 e higher than VASP's, and no other element's differed by more."}, "notes": ["A Bader charge is not an oxidation state: in a salt it's usually smaller, and in an alloy it also counts how the atoms share the space.", "Our own script averages the atoms' charges, and gives any maximum of the density on a bond between two like atoms of a non-metal or metalloid to those atoms.", "Electrons between the atoms, as in an electride, count as an atom's unless the density has a maximum there.", "The values leave out spin–orbit coupling.", "The remaining notes are on the crystal's structure and ground state.", "A real form can lie above another if it is made at high pressure or temperature. DFT can also misrank two forms, as r²SCAN puts rutile above anatase, and hcp Co above bcc.", "Pr is calculated as trivalent, with its 4f electrons held in the core, so their moment and levels are left out. Its PAW file is pslibrary's, regenerated with an added f projector that was set by agreement with VASP.", "The ground state's values with spin–orbit coupling are our DFT code's without it, plus the changes that VASP finds in r²SCAN, since our DFT code can't add it with our PAW files that hold 4f electrons in the core.", "r²SCAN can give a metal moments that are too large, or that the real one lacks, and can choose the wrong order."], "caution": "The crystal's structure or ground state is in some doubt; see the notes after the results.", "structure": {"cell": {"a": 7.833, "b": 4.631, "c": 9.085}, "sites": [["Pr", "4c", 0.0197, 0.25, 0.178], ["Mg", "4c", 0.1526, 0.25, 0.5656], ["Sn", "4c", 0.2746, 0.25, 0.8832]], "relaxed_in": "r²SCAN", "starting_structure": "a calculated one from the Materials Project"}, "values": {"mean_charges_e": {"Pr": 1.23, "Mg": 1.37, "Sn": -2.6}, "mean_basin_volumes_Å3": {"Pr": 25.6, "Mg": 8.8, "Sn": 48.0}}, "ground_state": {"method": "r²SCAN", "program": "our DFT code", "energy_above_hull_meV_per_atom": 22, "magnetic_order_without_4f_moments": "ferromagnetic"}, "notes_on_the_results": {"notes": ["The remaining notes are on the crystal's structure and ground state.", "The crystal lies 22 meV per atom above another structure of this formula, one from the Materials Project in space group I4/mmm."]}, "run_times": {"this_property": ["Our DFT code, r²SCAN single point with Bader charges (12 atoms, 320 k-points, spin-polarised): 66 s on 16 vCPUs (AMD EPYC)."]}}